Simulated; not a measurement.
{"defect": "a vacancy of C", "passivant": "3 H", "place": "3.8 Å into the 4H-SiC from interface 1, the Si face, (0001), of 4H-SiC under SiO₂", "stack": "SiO₂ on the polar faces of 4H-SiC", "series": ["H at one C vacancy (at C125, a vacancy of C) in a stack of SiO₂ on the polar faces of 4H-SiC, by the number of passivating atoms"], "model": "The clean cell has 282 atoms and is 11.1 × 11.1 Å in the plane. It repeats 15 Å of 4H-SiC and 11 Å of amorphous SiO₂, with no vacuum. In the plane the 4H-SiC has r²SCAN's lattice constant (a = 3.078 Å). The film is one small, fully bonded network of about 2.2 g/cm³, which stands in for the glass. Interface 1 has 11 Si–O bonds to the film, with one C adatom on three Si. Interface 2 has eight C–Si and three C–O bonds to the film. The cell is one of 48 networks that were annealed by switching bonds under a model of springs, with eight H atoms on chosen sorts of site. The learned potential PET-MAD relaxed the lowest, and r²SCAN chose among eight for a low energy, a clean gap, a small field in the channel and a usual density. The cell was aged until 47 anneals and pushes with PET-MAD proposed nothing that r²SCAN put 0.01 eV lower. r²SCAN then relaxed its atoms and its period. A real interface has many local structures, and this is only one.", "method": "Plane-wave PAW DFT in our DFT code, with waves that fade out about a cutoff of 510 eV and end at 561, the one k-point (¼, ¼, ¼) and 0.01 eV of Gaussian smearing. The meta-GGA r²SCAN and the screened hybrid HSE06 each relaxed all the atoms, at a fixed lattice. The learned potential PET-MAD, which knows no charge, relaxed 78 starts of the bare defect and 60 with the passivant, and proposed their forms. Rough neutral single points, and then the relaxed states' orbitals, suggested which charges could be stable with the Fermi level between about -0.2 and 3.4 eV on HSE06's scale below. No charge past ±4 was tried, nor past ±2 in a cell that differs from the clean one only by an O atom or an added H. r²SCAN relaxed the likeliest forms, and any that were built by rule, with the charge +4, +3, +2, +1, 0, −1, −2, −3 or −4 when bare and +3, +2, +1, 0, −1, −2 or −3 with the passivant. In each charge that the bare defect or the passivated one held, it also relaxed any new form among the lowest two that another learned potential found from those forms and 32 or more distortions. For the bare and the passivated defect that search had two rounds, whose starts and forms are counted together, repeats included. The second had more and other distortions, and handed up to twice as many forms to r²SCAN. HSE06 relaxed the lowest of them, and further starts. Each charge's lowest state was then solved again with a free spin and a search for lower electronic states. A charge counts only if it stays at the defect, and its periodic images are removed by this study's own solution of Komsa and Pasquarello's model for layered dielectrics. The single points are only of the charges that HSE06 holds. So small a cell can't show a shallow level. A layer's band edges are calculated apart, in the same functional on a k-mesh, and lined up by the potential at its inner atoms. They are the bulk material's, and lack a thin layer's confinement, though a monolayer's are those of the lone sheet. A crystal's have r²SCAN's shift from spin–orbit coupling, which nothing else has, and a glass's lie in the tails of its bands. No energy has vibrations or temperature.", "known_errors": "Against 10 measured activation energies of H₂'s reaction with dangling bonds and of the H's loss, with zero-point terms, HSE06 was 0.35 eV off on average (16% of their size). That missed our marks, but beat predicting no change between like cases. The others' mean misses were: HISS 0.36 eV (17%), r²SCAN 0.39 eV (18%). At the Si and Ge of a channel, its barriers counted from H₂ in the gas were on average 0.33 eV too low (21%), and its energies to free an H atom 0.48 eV too high (18%). Some of the measured barriers count from H₂ dissolved in the oxide, which could move that first error by 0.1 eV (6%) either way. Those are all in Si, SiGe, SiC or SiO₂, and no other material's, passivant's or step's energy was checked. r²SCAN's anharmonic X–H stretches were on average 2.6% from 12 measured ones, some of them on free surfaces. That failed our check, as it did no better between like cases than predicting no change. Against 10 measured levels of dangling bonds at Si and SiC under SiO₂, HSE06 was 0.58 eV off on average (28% of the gap). That failed our check, as it did no better between like cases than predicting no change. On Si its +1/0 levels were on average 0.31 eV too low (28%), and its 0/−1 levels 0.13 eV too high (12%). On SiC those of a C adatom over a second-layer C, which may not be the measured centre, were 2.01 eV too high (62%). On the hollow site, which was tried afterwards, its +1/0 level was 0.43 eV too low (13%), and its 0/−1 level 0.92 eV too high (28%). Against 46 measured levels of main-group defects in bulk crystals, placed in the middle of such stacks' channels, HSE06 gave a value for 43, and was 0.13 eV off on average (7% of the gap). That missed our marks, but beat predicting no change between like cases. Against 24 measured levels of transition metals placed likewise, HSE06 was 0.18 eV off on average (13% of the gap). That passed our check. Against 9 measured levels in insulators, which are less surely assigned, HSE06 gave a value for 7, and was 0.54 eV off on average (8% of the insulator's calculated gap), mostly too low. That missed our marks, but beat predicting no change between like cases. Against 36 measured valence offsets at insulators, HSE06 was 0.73 eV off on average (36% of their size), mostly too low. That missed our marks, but beat predicting no change between like cases. HSE06's isotropic hyperfine couplings were a median of 22% from 9 measured ones. That missed our marks, but beat predicting no change between like cases. This stack's HSE06 barrier for holes from 4H-SiC into amorphous SiO₂, at its (0001) face, is 0.64 eV (23%) under the median of 4 laboratories' measurements, which span 1.1 eV. This stack's HSE06 barrier for electrons from the valence edge of 4H-SiC into amorphous SiO₂, at its (0001) face, is 0.72 eV (12%) under one laboratory's measurement. A 4×4 k-mesh moved r²SCAN's formation energies of seven defects by up to 0.03 eV (about 1%) in a stack on Si that is 12 Å wide, and a Si vacancy's by 0.18 eV (about 5%) in one of 11 Å. The search for forms had one round unless the method says two, and it can miss a lower one, above all in a glass. After one round, a harder search put some charge over 0.1 eV lower in r²SCAN in 18 of 70 random defects, by 0.55 eV on average (19% of those formation energies) and up to 1.3. After two, a third round did so in 8 of 50 others, by 0.47 eV on average (23% of those formation energies) and up to 1.0. A state with fewer than two unpaired electrons had our DFT code's light search for lower electronic states, and its standard one lowered none of 180 such states. In 139 defects, VASP's r²SCAN levels on the same structures differed by 0.02 eV on average (0.8% of the first layer's HSE06 gap). In 73 cases drawn at random, a wider search from another seed found a passivated form over 0.1 eV lower in r²SCAN for 21, by up to 3.44 eV (74% of its binding energy). In 69 cases, VASP's r²SCAN binding energy on the same structures differed by 0.03 eV on average (0.5%).", "notes": ["The lone interstitial: In HSE06's charge +1 it brings the new bonds Si87–H283 and C102–H283. In HSE06's charge −1 it brings the new bonds Si76–H283, Si81–H283, Si87–H283 and Si116–H283.", "Bare: In charge −2 the atoms ended in different forms in HSE06 and r²SCAN, so part of their difference is one of structure.", "With the passivant: At a level outside the gap of 4H-SiC, one of the two charges would in time give its carrier to those bands. It stays at the defect here, since this thin cell's gap is wider or its own atoms hold it."], "conventions": "Edges, levels and orbitals count from each functional's own valence edge of 4H-SiC, where that layer comes nearest to the bare defect, though a lone interstitial inside that layer counts from the edge at its own place. A built-in field makes that edge vary with depth, which moves any energy that changes the charge. A binding energy is what it takes to remove the passivant, and a reaction energy is negative where passivation gives energy off. An energy at an edge or at mid-gap has the Fermi level there in 4H-SiC, and each defect in its lowest held charge. Atoms keep their numbers in the clean stack, added ones follow those, and z runs across the layers. Each near atom is at its periodic image nearest the defect, so a bond may cross the cell's edge. An IAO charge is an atom's charge in our DFT code's intrinsic atomic orbitals.", "band_edges_eV": {"HSE06": {"4H-SiC": {"valence": 0.0, "conduction": 3.13}, "amorphous SiO₂": {"valence": -2.12, "conduction": 5.35}}, "HISS": {"4H-SiC": {"valence": 0.0, "conduction": 3.67}, "amorphous SiO₂": {"valence": -2.5, "conduction": 6.04}}, "TASK": {"4H-SiC": {"valence": 0.0, "conduction": 2.96}, "amorphous SiO₂": {"valence": -1.96, "conduction": 6.54}}, "r²SCAN": {"4H-SiC": {"valence": 0.0, "conduction": 2.6}, "amorphous SiO₂": {"valence": -1.71, "conduction": 4.65}}, "G₀W₀ from HSE06, in the bulk crystal, on HSE06's scale, with no like correction to the defect's levels": {"known_error": "G₀W₀'s edges aren't shown to be better than the hybrids'. It has no vertex terms or vibrations, its gap of Si is 1.41 eV, or 26% over the 1.12 measured at room temperature, and a start from r²SCAN made seven crystals' gaps 6 to 15% narrower.", "4H-SiC": {"valence": -0.68, "conduction": 3.01}}}, "binding_energy_eV": {"against 3 free H atoms": {"with both in charge +2": {"HSE06": 4.95, "HISS": 5.17, "r²SCAN": 5.29}, "with both in charge +1": {"HSE06": 7.59, "HISS": 7.86, "r²SCAN": 7.77}, "with both in charge 0": {"HSE06": 7.19, "HISS": 7.45, "r²SCAN": 7.5}, "with both in charge −1": {"HSE06": 7.26, "HISS": 7.49, "r²SCAN": 7.45}, "at the valence edge": {"HSE06": 6.2, "HISS": 6.4, "r²SCAN": 6.8}, "at mid-gap": {"HSE06": 7.59, "HISS": 7.86, "r²SCAN": 7.77}, "at the conduction edge": {"HSE06": 6.76, "HISS": 6.84, "r²SCAN": 7.06}}, "against 3 separate atoms of interstitial H, as found at one place 7.0 Å into the 4H-SiC": {"at the valence edge, where HSE06 gives that the charge +1": {"HSE06": 1.17, "r²SCAN": 2.76}, "at mid-gap, where HSE06 gives that the charge +1": {"HSE06": 7.26, "r²SCAN": 7.64}, "at the conduction edge, where HSE06 gives that the charge −1": {"HSE06": 3.09, "r²SCAN": 3.58}}}, "reaction_energy_at_mid-gap_eV": {"exchanging atoms with H₂ molecules": {"HSE06": -0.79, "HISS": -1.07, "r²SCAN": -0.77}}, "effect on the gap of 4H-SiC": {"bare, it has a deep level in the gap; with the passivant, it has a deep level in the gap": ["HSE06", "HISS", "TASK", "r²SCAN"]}, "lowest_held_charges_as_the_Fermi_level_rises_through_that_gap": {"bare": {"HSE06": ["+2", "+1", "0", "−1", "−2"], "HISS": ["+2", "+1", "0", "−1", "−2"], "TASK": ["+2", "+1", "0", "−1", "−2"], "r²SCAN": ["+2", "+1", "0", "−1", "−2"]}, "passivated": {"HSE06": ["+1", "0", "−1"], "HISS": ["+3", "+1", "0", "−1"], "TASK": ["+1", "0", "−1"], "r²SCAN": ["+1", "0", "−1"]}}, "charge_transition_levels_eV": {"bare": {"+2/+1": {"HSE06": 1.39, "HISS": 1.73, "TASK": 1.14, "r²SCAN": 0.97}, "+1/0": {"HSE06": 1.59, "HISS": 1.96, "TASK": 1.41, "r²SCAN": 1.32}, "0/−1": {"HSE06": 2.58, "HISS": 3.03, "TASK": 2.24, "r²SCAN": 2.09}, "−1/−2": {"HSE06": 2.63, "HISS": 3.03, "TASK": 2.26, "r²SCAN": 2.21}}, "passivated": {"+3/+2, which are never the lowest together in HSE06": {"HSE06": 1.05, "HISS": 1.23, "TASK": 0.7, "r²SCAN": 0.55}, "+3/+1": {"HSE06": -0.1, "HISS": 0.14, "TASK": -0.47, "r²SCAN": -0.48}, "+2/+1, which are never the lowest together in HSE06": {"HSE06": -1.25, "HISS": -0.96, "TASK": -1.63, "r²SCAN": -1.51}, "+1/0": {"HSE06": 1.99, "HISS": 2.36, "TASK": 1.86, "r²SCAN": 1.58}, "0/−1": {"HSE06": 2.51, "HISS": 2.99, "TASK": 2.27, "r²SCAN": 2.14}}}, "agreement_of_the_functionals": {"spread_of_the_binding_energy_at_mid-gap": "0.27 eV, or 4% of HSE06's binding energy", "all_give_the_reaction_with_the_elements_one_sign": true}, "bare_at_mid-gap_in_HSE06": [{"charge": "+1", "net_spin_moment_mu_B": 1, "atoms": [{"atom": "Si142", "bonds_angstrom": {"C129": 1.861, "C126": 1.862, "C157": 1.908}, "bond_angles_degrees": [110.1, 111.0, 115.4], "iao_charge": 0.9, "iao_charge_in_the_clean_stack": 1.06}, {"atom": "Si147", "bonds_angstrom": {"C131": 1.862, "C162": 1.881, "C132": 1.888}, "bond_angles_degrees": [108.5, 112.2, 115.0], "iao_charge": 0.86, "iao_charge_in_the_clean_stack": 1.05}, {"atom": "Si139", "bonds_angstrom": {"C122": 1.874, "C127": 1.899, "C154": 1.916}, "bond_angles_degrees": [107.0, 113.2, 115.1], "iao_charge": 0.79, "iao_charge_in_the_clean_stack": 1.04}, {"atom": "Si110", "bonds_angstrom": {"C97": 1.857, "C102": 1.874, "C94": 1.878}, "bond_angles_degrees": [110.1, 112.0, 112.1], "iao_charge": 0.72, "iao_charge_in_the_clean_stack": 1.05}], "distances_across_the_defect_angstrom": {"Si147–Si139": 3.13, "Si142–Si139": 3.17, "Si142–Si110": 3.17, "Si142–Si147": 3.2, "Si147–Si110": 3.32, "Si139–Si110": 3.37}, "largest_move_of_a_host_atom_angstrom": {"within 5 Å": 0.14, "beyond": 0.08}, "hirshfeld_spins": {"Si110": 0.32, "Si139": 0.14, "Si147": 0.08}, "hyperfine_couplings_MHz": [{"atom": "Si110", "isotope": "Si-29", "isotropic": -311.8, "principal_values": [-407.0, -264.6, -263.7]}, {"atom": "Si139", "isotope": "Si-29", "isotropic": -118.6, "principal_values": [-153.4, -102.2, -100.2]}, {"atom": "Si147", "isotope": "Si-29", "isotropic": -37.1, "principal_values": [-51.3, -30.5, -29.4]}, {"atom": "C97", "isotope": "C-13", "isotropic": 16.4, "principal_values": [11.4, 11.4, 26.4]}], "localised_orbitals": [{"eV": 1.01, "spin": "up", "filling": 1.0, "share_on_the_near_atoms": 0.76, "largest_shares": {"Si110": 0.26, "Si139": 0.12, "Si147": 0.08, "C97": 0.05}}, {"eV": 2.23, "spin": "down", "filling": 0.0, "share_on_the_near_atoms": 0.71, "largest_shares": {"Si110": 0.16, "Si147": 0.12, "Si139": 0.11, "Si142": 0.1}}, {"eV": 2.28, "spin": "up", "filling": 0.0, "share_on_the_near_atoms": 0.7, "largest_shares": {"Si142": 0.18, "Si147": 0.17, "Si139": 0.08, "C131": 0.04}}, {"eV": 2.38, "spin": "up", "filling": 0.0, "share_on_the_near_atoms": 0.72, "largest_shares": {"Si139": 0.16, "Si142": 0.15, "Si147": 0.12, "Si110": 0.05}}], "included_correction_for_periodic_images_eV": 0.09}], "passivated_in_HSE06": [{"charge": "+3", "net_spin_moment_mu_B": 0, "atoms": [{"atom": "H283", "bonds_angstrom": {"Si139": 1.589}, "iao_charge": -0.18}, {"atom": "H284", "bonds_angstrom": {"C127": 1.103, "Si112": 1.748}, "bond_angles_degrees": [127.1], "iao_charge": 0.15}, {"atom": "H285", "bonds_angstrom": {"Si110": 1.517}, "iao_charge": -0.2}, {"atom": "Si142", "bonds_angstrom": {"C126": 1.817, "C129": 1.823, "C157": 1.861}, "bond_angles_degrees": [115.1, 116.6, 122.2], "iao_charge": 1.12, "iao_charge_in_the_clean_stack": 1.06}, {"atom": "Si147", "bonds_angstrom": {"C131": 1.822, "C162": 1.847, "C132": 1.854}, "bond_angles_degrees": [111.8, 116.7, 120.4], "iao_charge": 1.08, "iao_charge_in_the_clean_stack": 1.05}, {"atom": "Si139", "bonds_angstrom": {"H283": 1.589, "C122": 1.856, "C154": 1.856, "C127": 1.89}, "bond_angles_degrees": [95.5, 100.5, 106.0, 112.1, 117.3, 125.3], "iao_charge": 1.01, "iao_charge_in_the_clean_stack": 1.04}, {"atom": "Si110", "bonds_angstrom": {"H285": 1.517, "C97": 1.834, "C102": 1.853, "C94": 1.876}, "bond_angles_degrees": [97.2, 108.9, 110.4, 110.8, 113.9, 114.9], "iao_charge": 0.96, "iao_charge_in_the_clean_stack": 1.05}, {"atom": "Si112", "bonds_angstrom": {"H284": 1.748, "C95": 1.803, "C98": 1.803, "C94": 1.831}, "bond_angles_degrees": [75.2, 107.5, 111.7, 117.0, 117.3, 118.8], "iao_charge": 1.15, "iao_charge_in_the_clean_stack": 1.05}], "distances_across_the_defect_angstrom": {"Si147–Si139": 3.33, "Si142–Si110": 3.47, "Si142–Si139": 3.55, "Si147–Si110": 3.6, "Si142–Si147": 3.62, "Si139–Si110": 3.72}, "new_bonds_angstrom": {"Si110–H285": 1.52, "Si112–H284": 1.75, "C127–H284": 1.1, "Si139–H283": 1.59}, "broken_bonds_angstrom": {"Si112–C127": 2.57}, "largest_move_of_a_host_atom_angstrom": {"within 5 Å": 0.41, "beyond": 0.2}, "localised_orbitals": [{"eV": 1.41, "spin": "both", "filling": 0.0, "share_on_the_near_atoms": 0.65, "largest_shares": {"Si142": 0.14, "Si147": 0.11, "H283": 0.09, "H285": 0.07}}, {"eV": 1.49, "spin": "both", "filling": 0.0, "share_on_the_near_atoms": 0.66, "largest_shares": {"Si142": 0.13, "Si147": 0.12, "H283": 0.1, "H285": 0.07}}], "included_correction_for_periodic_images_eV": 0.7}, {"charge": "+2", "net_spin_moment_mu_B": 1, "atoms": [{"atom": "H283", "bonds_angstrom": {"Si147": 1.671, "Si142": 1.738}, "bond_angles_degrees": [156.3], "iao_charge": -0.2}, {"atom": "H284", "bonds_angstrom": {"Si139": 1.477}, "iao_charge": -0.1}, {"atom": "H285", "bonds_angstrom": {"Si110": 1.611, "Si139": 1.646}, "bond_angles_degrees": [138.9], "iao_charge": -0.18}, {"atom": "Si142", "bonds_angstrom": {"H283": 1.738, "C126": 1.837, "C129": 1.873, "C157": 1.875}, "bond_angles_degrees": [90.9, 93.5, 110.5, 118.5, 118.7, 121.1], "iao_charge": 1.05, "iao_charge_in_the_clean_stack": 1.06}, {"atom": "Si147", "bonds_angstrom": {"H283": 1.671, "C132": 1.838, "C162": 1.863, "C131": 1.876}, "bond_angles_degrees": [92.0, 95.0, 110.9, 114.8, 119.2, 122.8], "iao_charge": 1.03, "iao_charge_in_the_clean_stack": 1.05}, {"atom": "Si139", "bonds_angstrom": {"H284": 1.477, "H285": 1.646, "C127": 1.8, "C122": 1.801}, "bond_angles_degrees": [85.6, 105.4, 105.8, 115.9, 116.6, 119.9], "iao_charge": 0.96, "iao_charge_in_the_clean_stack": 1.04}, {"atom": "Si110", "bonds_angstrom": {"H285": 1.611, "C94": 1.833, "C97": 1.84, "C102": 1.841}, "bond_angles_degrees": [89.8, 109.1, 109.3, 111.6, 117.0, 117.4], "iao_charge": 1.04, "iao_charge_in_the_clean_stack": 1.05}, {"atom": "C154", "bonds_angstrom": {"Si167": 1.883, "Si170": 1.889, "Si168": 1.904}, "bond_angles_degrees": [118.1, 120.0, 121.2], "iao_charge": -0.85, "iao_charge_in_the_clean_stack": -1.07}], "distances_across_the_defect_angstrom": {"Si139–Si110": 3.05, "Si142–Si147": 3.34, "Si142–Si139": 3.4, "Si147–Si139": 3.42, "Si142–Si110": 3.61, "Si147–Si110": 3.61}, "new_bonds_angstrom": {"Si110–H285": 1.61, "Si139–H284": 1.48, "Si139–H285": 1.65, "Si142–H283": 1.74, "Si147–H283": 1.67}, "broken_bonds_angstrom": {"Si139–C154": 2.93}, "largest_move_of_a_host_atom_angstrom": {"within 5 Å": 0.59, "beyond": 0.21}, "hirshfeld_spins": {"C154": 0.55}, "hyperfine_couplings_MHz": [{"atom": "C154", "isotope": "C-13", "isotropic": 70.6, "principal_values": [8.1, 8.5, 195.1]}, {"atom": "Si139", "isotope": "Si-29", "isotropic": -106.2, "principal_values": [-125.5, -98.9, -94.1]}, {"atom": "H284", "isotope": "H-1", "isotropic": 56.3, "principal_values": [42.4, 44.5, 82.0]}, {"atom": "Si170", "isotope": "Si-29", "isotropic": 29.3, "principal_values": [27.2, 29.2, 31.6]}], "localised_orbitals": [{"eV": 1.17, "spin": "down", "filling": 0.0, "share_on_the_near_atoms": 0.76, "largest_shares": {"C154": 0.38, "H284": 0.09, "Si139": 0.07}}, {"eV": 1.75, "spin": "up", "filling": 0.0, "share_on_the_near_atoms": 0.73, "largest_shares": {"Si142": 0.15, "Si147": 0.13, "H283": 0.12, "H285": 0.05}}, {"eV": 1.76, "spin": "down", "filling": 0.0, "share_on_the_near_atoms": 0.72, "largest_shares": {"Si142": 0.15, "Si147": 0.14, "H283": 0.12, "H285": 0.05}}], "included_correction_for_periodic_images_eV": 0.32}, {"charge": "+1", "net_spin_moment_mu_B": 0, "atoms": [{"atom": "H283", "bonds_angstrom": {"Si110": 1.463}, "iao_charge": -0.18}, {"atom": "H284", "bonds_angstrom": {"Si147": 1.506}, "iao_charge": -0.19}, {"atom": "H285", "bonds_angstrom": {"Si142": 1.588, "Si139": 1.703}, "bond_angles_degrees": [169.4], "iao_charge": -0.19}, {"atom": "Si142", "bonds_angstrom": {"H285": 1.588, "C129": 1.841, "C126": 1.876, "C157": 1.896}, "bond_angles_degrees": [89.4, 90.9, 110.0, 111.7, 124.5, 129.7], "iao_charge": 1.04, "iao_charge_in_the_clean_stack": 1.06}, {"atom": "Si147", "bonds_angstrom": {"H284": 1.506, "C131": 1.847, "C132": 1.88, "C162": 1.887}, "bond_angles_degrees": [92.9, 94.0, 110.9, 113.0, 120.7, 124.0], "iao_charge": 0.97, "iao_charge_in_the_clean_stack": 1.05}, {"atom": "Si139", "bonds_angstrom": {"H285": 1.703, "C127": 1.87, "C122": 1.882, "C154": 1.9}, "bond_angles_degrees": [87.4, 92.6, 108.1, 115.4, 118.0, 133.6], "iao_charge": 1.05, "iao_charge_in_the_clean_stack": 1.04}, {"atom": "Si110", "bonds_angstrom": {"H283": 1.463, "C97": 1.852, "C102": 1.857, "C94": 1.867}, "bond_angles_degrees": [99.9, 102.8, 112.5, 112.6, 112.7, 115.2], "iao_charge": 0.92, "iao_charge_in_the_clean_stack": 1.05}], "distances_across_the_defect_angstrom": {"Si142–Si139": 3.28, "Si147–Si139": 3.35, "Si142–Si110": 3.48, "Si139–Si110": 3.53, "Si147–Si110": 3.54, "Si142–Si147": 3.57}, "new_bonds_angstrom": {"Si110–H283": 1.46, "Si139–H285": 1.7, "Si142–H285": 1.59, "Si147–H284": 1.51}, "largest_move_of_a_host_atom_angstrom": {"within 5 Å": 0.27, "beyond": 0.08}, "localised_orbitals": [{"eV": 2.26, "spin": "both", "filling": 0.0, "share_on_the_near_atoms": 0.73, "largest_shares": {"Si139": 0.13, "Si142": 0.1, "H285": 0.09, "H284": 0.08}}], "included_correction_for_periodic_images_eV": 0.08, "near_atoms_angstrom": {"H284": [-0.71, -0.31, 0.47], "H283": [0.27, -0.01, -0.87], "H285": [0.32, 0.99, 0.51], "Si147": [-0.56, -1.8, 0.6], "Si139": [-1.31, 1.46, 0.63], "Si142": [1.89, 0.79, 0.56], "Si110": [0.07, 0.1, -2.32], "C132": [0.83, -2.8, -0.18], "C126": [2.95, -0.57, -0.18], "C122": [-2.9, 0.86, -0.18], "C162": [-0.44, -1.71, 2.49], "C131": [-2.18, -2.17, -0.22], "C157": [1.79, 0.64, 2.45], "C154": [-1.28, 1.39, 2.53], "C127": [-0.82, 3.07, -0.19], "C129": [2.16, 2.37, -0.34], "C102": [-0.42, -1.63, -2.79], "C94": [-1.24, 1.35, -2.76], "C97": [1.76, 0.61, -2.84], "Si169": [1.31, -1.13, 2.99], "Si149": [2.55, -2.32, 0.44], "Si167": [-1.71, -0.41, 3.0], "Si136": [-3.4, -0.88, 0.4]}}, {"charge": "0", "net_spin_moment_mu_B": 1, "atoms": [{"atom": "H283", "bonds_angstrom": {"Si142": 1.569, "Si147": 1.706}, "bond_angles_degrees": [171.3], "iao_charge": -0.17}, {"atom": "H284", "bonds_angstrom": {"Si139": 1.532, "Si147": 1.777}, "bond_angles_degrees": [169.5], "iao_charge": -0.16}, {"atom": "H285", "bonds_angstrom": {"Si110": 1.463}, "iao_charge": -0.15}, {"atom": "Si142", "bonds_angstrom": {"H283": 1.569, "C126": 1.883, "C129": 1.893, "C157": 1.915}, "bond_angles_degrees": [89.6, 92.8, 108.1, 115.4, 116.9, 131.6], "iao_charge": 0.87, "iao_charge_in_the_clean_stack": 1.06}, {"atom": "Si147", "bonds_angstrom": {"H283": 1.706, "H284": 1.777, "C131": 1.889, "C132": 1.89, "C162": 1.903}, "iao_charge": 0.89, "iao_charge_in_the_clean_stack": 1.05}, {"atom": "Si139", "bonds_angstrom": {"H284": 1.532, "C122": 1.885, "C127": 1.894, "C154": 1.939}, "bond_angles_degrees": [91.7, 93.2, 107.6, 114.8, 117.3, 131.1], "iao_charge": 0.85, "iao_charge_in_the_clean_stack": 1.04}, {"atom": "Si110", "bonds_angstrom": {"H285": 1.463, "C97": 1.863, "C94": 1.864, "C102": 1.869}, "bond_angles_degrees": [101.3, 102.7, 111.7, 113.1, 113.2, 114.0], "iao_charge": 0.9, "iao_charge_in_the_clean_stack": 1.05}], "distances_across_the_defect_angstrom": {"Si142–Si147": 3.27, "Si147–Si139": 3.3, "Si142–Si139": 3.34, "Si142–Si110": 3.42, "Si147–Si110": 3.43, "Si139–Si110": 3.49}, "new_bonds_angstrom": {"Si110–H285": 1.46, "Si139–H284": 1.53, "Si142–H283": 1.57, "Si147–H283": 1.71, "Si147–H284": 1.78}, "largest_move_of_a_host_atom_angstrom": {"within 5 Å": 0.22, "beyond": 0.11}, "hirshfeld_spins": {"Si147": 0.17, "Si142": 0.15, "Si139": 0.12, "H284": 0.03}, "hyperfine_couplings_MHz": [{"atom": "Si147", "isotope": "Si-29", "isotropic": -281.8, "principal_values": [-346.5, -249.7, -249.1]}, {"atom": "Si142", "isotope": "Si-29", "isotropic": -166.1, "principal_values": [-214.8, -142.7, -140.7]}, {"atom": "Si139", "isotope": "Si-29", "isotropic": -109.5, "principal_values": [-143.8, -93.2, -91.4]}, {"atom": "H283", "isotope": "H-1", "isotropic": -54.6, "principal_values": [-73.1, -67.5, -23.1]}], "localised_orbitals": [{"eV": 1.71, "spin": "up", "filling": 1.0, "share_on_the_near_atoms": 0.77, "largest_shares": {"Si147": 0.11, "Si142": 0.11, "H284": 0.08, "H283": 0.08}}, {"eV": 2.89, "spin": "down", "filling": 0.0, "share_on_the_near_atoms": 0.7, "largest_shares": {"Si147": 0.1, "Si142": 0.1, "Si139": 0.08, "H284": 0.07}}], "included_correction_for_periodic_images_eV": 0.0}, {"charge": "−1", "net_spin_moment_mu_B": 0, "atoms": [{"atom": "H283", "bonds_angstrom": {"Si142": 1.592, "Si147": 1.627}, "bond_angles_degrees": [172.1], "iao_charge": -0.18}, {"atom": "H284", "bonds_angstrom": {"Si139": 1.599, "Si147": 1.62}, "bond_angles_degrees": [172.6], "iao_charge": -0.17}, {"atom": "H285", "bonds_angstrom": {"Si110": 1.47}, "iao_charge": -0.12}, {"atom": "Si142", "bonds_angstrom": {"H283": 1.592, "C129": 1.912, "C157": 1.938, "C126": 1.975}, "bond_angles_degrees": [83.8, 93.8, 102.2, 108.7, 117.9, 142.7], "iao_charge": 0.73, "iao_charge_in_the_clean_stack": 1.06}, {"atom": "Si147", "bonds_angstrom": {"H284": 1.62, "H283": 1.627, "C131": 1.904, "C132": 1.906, "C162": 1.922}, "iao_charge": 0.86, "iao_charge_in_the_clean_stack": 1.05}, {"atom": "Si139", "bonds_angstrom": {"H284": 1.599, "C127": 1.913, "C154": 1.967, "C122": 1.984}, "bond_angles_degrees": [83.3, 94.0, 102.2, 110.0, 115.2, 145.5], "iao_charge": 0.68, "iao_charge_in_the_clean_stack": 1.04}, {"atom": "Si110", "bonds_angstrom": {"H285": 1.47, "C102": 1.867, "C97": 1.87, "C94": 1.87}, "bond_angles_degrees": [103.0, 104.8, 110.6, 112.1, 112.2, 113.4], "iao_charge": 0.88, "iao_charge_in_the_clean_stack": 1.05}], "distances_across_the_defect_angstrom": {"Si142–Si139": 2.93, "Si142–Si147": 3.21, "Si147–Si139": 3.21, "Si142–Si110": 3.34, "Si139–Si110": 3.38, "Si147–Si110": 3.41}, "new_bonds_angstrom": {"Si110–H285": 1.47, "Si139–H284": 1.6, "Si142–H283": 1.59, "Si147–H283": 1.63, "Si147–H284": 1.62}, "largest_move_of_a_host_atom_angstrom": {"within 5 Å": 0.2, "beyond": 0.09}, "localised_orbitals": [{"eV": 1.99, "spin": "both", "filling": 1.0, "share_on_the_near_atoms": 0.79, "largest_shares": {"Si139": 0.14, "Si142": 0.13, "H285": 0.07, "H284": 0.06}}], "included_correction_for_periodic_images_eV": 0.08}], "higher_forms_with_the_passivant": {"charge +3": {"HSE06": [{"eV_higher": 0.04, "net_spin_moment_mu_B": 0, "new_bonds_angstrom": {"Si107–H284": 1.75, "Si110–H285": 1.51, "C122–H284": 1.1, "Si139–H283": 1.54}, "broken_bonds_angstrom": {"Si107–C122": 2.57}}], "r²SCAN": [{"eV_higher": 0.07, "net_spin_moment_mu_B": 0, "new_bonds_angstrom": {"Si107–H284": 1.73, "Si110–H285": 1.5, "C122–H284": 1.1, "Si139–H283": 1.57}, "broken_bonds_angstrom": {"Si107–C122": 2.61}}, {"eV_higher": 0.16, "net_spin_moment_mu_B": 0, "new_bonds_angstrom": {"Si110–H285": 1.56, "Si139–H283": 1.5, "Si139–H285": 1.7, "C154–H284": 1.11}, "broken_bonds_angstrom": {"Si139–C154": 2.96}}, {"eV_higher": 0.22, "net_spin_moment_mu_B": 0, "new_bonds_angstrom": {"C97–H285": 1.12, "Si110–H283": 1.51, "Si114–H285": 1.8, "Si139–H284": 1.67, "Si142–H284": 1.79}}]}, "charge +2": {"r²SCAN": [{"eV_higher": 0.16, "net_spin_moment_mu_B": 1, "new_bonds_angstrom": {"Si110–H285": 1.49, "Si112–H284": 1.73, "C127–H284": 1.11, "Si139–H283": 1.61, "Si147–H283": 1.73}, "broken_bonds_angstrom": {"Si112–C127": 2.59}}, {"eV_higher": 0.23, "net_spin_moment_mu_B": 1, "new_bonds_angstrom": {"Si110–H285": 1.48, "C132–H283": 1.15, "Si139–H284": 1.64, "Si142–H284": 1.72, "Si147–H283": 1.72}}, {"eV_higher": 0.39, "net_spin_moment_mu_B": 1, "new_bonds_angstrom": {"C97–H285": 1.13, "Si110–H283": 1.5, "Si110–H285": 1.79, "Si139–H284": 1.76, "Si142–H284": 1.61}}]}, "charge +1": {"r²SCAN": [{"eV_higher": 0.04, "net_spin_moment_mu_B": 0, "new_bonds_angstrom": {"Si110–H285": 1.45, "Si139–H284": 1.5, "Si142–H283": 1.77, "Si147–H283": 1.55}}, {"eV_higher": 1.4, "net_spin_moment_mu_B": 0, "new_bonds_angstrom": {"Si110–H285": 1.47, "C127–H284": 1.09, "Si139–Si147": 2.41, "Si139–H283": 1.61, "Si142–H283": 1.66}, "broken_bonds_angstrom": {"C127–Si139": 2.9}}, {"eV_higher": 1.46, "net_spin_moment_mu_B": 0, "new_bonds_angstrom": {"Si110–H285": 1.47, "C132–H283": 1.08, "Si139–Si147": 2.41, "Si142–H284": 1.66, "Si147–H284": 1.61}, "broken_bonds_angstrom": {"C132–Si147": 2.91}}, {"eV_higher": 2.69, "net_spin_moment_mu_B": 2, "new_bonds_angstrom": {"Si110–H285": 1.51, "C127–H284": 1.16, "Si139–H283": 1.6, "Si139–H284": 1.66, "Si147–H283": 1.61}, "broken_bonds_angstrom": {"C127–Si139": 2.43}}]}, "charge 0": {"r²SCAN": [{"eV_higher": 0.04, "net_spin_moment_mu_B": 1, "new_bonds_angstrom": {"Si110–H285": 1.47, "Si139–H283": 1.74, "Si139–H284": 1.67, "Si142–H284": 1.57, "Si147–H283": 1.54}}, {"eV_higher": 0.53, "net_spin_moment_mu_B": 1, "new_bonds_angstrom": {"Si139–H284": 1.64, "Si139–H285": 1.61, "Si142–H283": 1.64, "Si142–H285": 1.64, "Si147–H283": 1.66, "Si147–H284": 1.63}}, {"eV_higher": 1.45, "net_spin_moment_mu_B": 1, "new_bonds_angstrom": {"Si110–H285": 1.49, "C127–H284": 1.08, "Si139–Si147": 2.42, "Si139–H283": 1.52, "Si142–H283": 1.77}, "broken_bonds_angstrom": {"C127–Si139": 2.91}}, {"eV_higher": 1.59, "net_spin_moment_mu_B": 1, "new_bonds_angstrom": {"Si110–H285": 1.48, "C132–H283": 1.12, "Si139–Si147": 2.43, "Si142–H284": 1.48, "Si147–H283": 1.76}, "broken_bonds_angstrom": {"C132–Si147": 2.86}}]}, "charge −1": {"r²SCAN": [{"eV_higher": 0.04, "net_spin_moment_mu_B": 0, "new_bonds_angstrom": {"Si110–H285": 1.47, "Si139–H284": 1.58, "Si142–H283": 1.62, "Si142–H284": 1.62, "Si147–H283": 1.6}}, {"eV_higher": 0.08, "net_spin_moment_mu_B": 0, "new_bonds_angstrom": {"Si110–H283": 1.46, "Si139–H284": 1.61, "Si139–H285": 1.6, "Si142–H285": 1.6, "Si147–H284": 1.6}}, {"eV_higher": 1.43, "net_spin_moment_mu_B": 0, "new_bonds_angstrom": {"C127–H284": 1.08, "Si139–Si147": 2.34, "Si139–H283": 1.51, "Si142–H283": 1.74, "Si142–H285": 1.55}, "broken_bonds_angstrom": {"C127–Si139": 2.84}}, {"eV_higher": 1.55, "net_spin_moment_mu_B": 0, "new_bonds_angstrom": {"Si110–H285": 1.51, "C132–H283": 1.08, "Si139–Si147": 2.38, "Si147–H284": 1.49}, "broken_bonds_angstrom": {"C132–Si147": 2.9}}]}}, "charges_tried_and_not_held_with_the_passivant": {"r²SCAN": {"−3": "an electron lay in the stack's own empty states, wholly or in part"}}, "run_times": ["r²SCAN relaxation in our DFT code, 91 runs (281 to 283 atoms): 48 to 613 s each on 16 vCPUs (AMD EPYC, Intel Xeon).", "search of the defect's forms with the learned potential PET-MAD, 6 runs (281 to 284 atoms): 415 to 900 s each on 16 vCPUs (AMD EPYC, Intel Xeon).", "r²SCAN single point with a search for lower states in our DFT code, 9 runs (281 to 283 atoms): 86 to 187 s each on 16 vCPUs (AMD EPYC).", "r²SCAN rough single points on the proposed forms in our DFT code, 18 runs (281 to 284 atoms): 55 to 153 s each on 16 vCPUs (AMD EPYC, AMD EPYC 9755, Intel Xeon, Intel Xeon Platinum 8488C).", "relaxations with a learned potential, and not DFT, 26 runs (281 to 284 atoms): 6 to 21 s each on one shared H100.", "HSE06 relaxation in our DFT code, 14 runs (281 to 283 atoms): 178 to 593 s each on 16 vCPUs (AMD EPYC).", "HSE06 single point with a search for lower states in our DFT code, 4 runs (282 to 283 atoms): 28 to 41 s each on one H200.", "HSE06 single point with a search for lower states in our DFT code, 5 runs (281 atoms): 401 to 580 s each on 32 vCPUs (AMD EPYC).", "HISS single point with a search for lower states in our DFT code, 5 runs (281 to 282 atoms): 45 to 58 s each on one H200.", "HISS single point with a search for lower states in our DFT code, 6 runs (281 to 284 atoms): 44 to 50 s each on one H100.", "TASK single point with a search for lower states in our DFT code, 6 runs (281 to 282 atoms): 84 to 196 s each on 16 vCPUs (AMD EPYC).", "r²SCAN relaxation in our DFT code, 59 runs (282 to 284 atoms): 10 to 34 s each on one H100.", "r²SCAN single point with a search for lower states in our DFT code, 6 runs (284 atoms): 11 to 18 s each on one H100.", "HSE06 relaxation in our DFT code, 9 runs (283 to 284 atoms): 14 to 44 s each on one H100.", "HSE06 single point with a search for lower states in our DFT code, 5 runs (284 atoms): 31 to 44 s each on one H100.", "TASK single point with a search for lower states in our DFT code, 5 runs (284 atoms): 11 to 22 s each on one H100."]}